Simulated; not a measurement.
{"formula": "C6H4AgN3O3", "space_group": "P-1", "property": "relaxed structure and formation energy", "method": {"name": "r²SCAN+rVV10", "program": "dft", "known_error": "On molecular and organic crystals with hydrogen in our tests, none with a Hubbard U, it put 14 formation energies 0.1 eV per atom below their measured enthalpies, and made volumes 5% too small, on average. Its competing phases and elements may have used any of our builds. Put on one zero, their energies agreed within 0.13 meV per atom in nine of ten, but about one magnetic run in fifty ended in another state."}, "notes": ["The hull is built from a list of measured and predicted phases of these elements, in the same method. Most of those were relaxed by a learned potential and then loosely by DFT, which in a few left the potential's cell as it was.", "In our tests the cohesive energies of 22 transition metals missed by 0.4 eV per atom on average, and a compound carries its elements' errors in proportion.", "The formation energy leaves out zero-point energy, which matters with so much hydrogen, and in our tests those of compounds rich in N–H bonds lay 0.06 to 0.19 eV per atom below their measured enthalpies.", "An organic compound can lie far above the hull and still keep, since its bonds change only over high barriers.", "The groups are judged by their atoms' distances, and leave out bonds to metals.", "A label such as C1 counts that element's sites, in the structure's order.", "The formation energy is relative to fcc Ag, graphite, O₂ molecules, N₂ molecules and H₂ molecules.", "Our list of phases has no other structure of this formula, so none was compared.", "r²SCAN+rVV10 puts Cu's and Ag's filled d levels too high, so such a compound's gap is typically 0.6 to 1.1 eV too narrow, and can close."], "values": {"formation_energy_eV_per_atom": -0.313, "energy_above_hull_meV_per_atom": 225, "cohesive_energy_eV_per_atom": 5.12, "band_gap_eV": 2.12, "gap_is_direct": false, "least_direct_gap_eV": 2.19, "density_g_per_cm3": 2.79, "volume_Å3_per_atom": 9.6, "magnetic_order": "none", "covalent_groups_of_non_metals_per_formula_unit": {"C6H4N3O3": 1}, "dimensions_of_bonding": 1, "is_polar": false, "nearest_neighbours_Å": {"N–H": 1.01, "C–H": 1.08, "C–O": 1.24, "C–N": 1.33, "Ag–O": 2.22}, "neighbours": {"Ag": "4 O (2 at 2.22 to 2.26 and 2 at 2.69 to 2.97 Å), 1 N at 2.43 Å and 1 Ag at 2.99 Å [1 more O at 3.19 Å]", "C1 and C3": "1 H at 1.08 Å, 1 N at 1.33 Å and 1 C at 1.39 Å (N–C–C 121°)", "C2": "2 O at 1.25 and 1.26 Å (127° apart) and 1 C at 1.51 Å", "C4 and C6": "1 N at 1.33 to 1.34 Å and 2 C at 1.41 to 1.51 Å", "C5": "1 O at 1.24 Å, 1 N at 1.33 Å (O–C–N 124°) and 1 C at 1.50 Å", "O1 and O3": "1 C at 1.25 to 1.26 Å and 2 Ag (1 at 2.22 to 2.26 and 1 at 2.69 to 2.97 Å)", "O2": "1 C at 1.24 Å", "N1": "2 C at 1.33 Å (118° apart)", "N2": "2 H at 1.01 and 1.02 Å (119° apart) and 1 C at 1.33 Å", "N3": "2 C at 1.33 and 1.34 Å (118° apart) and 1 Ag at 2.43 Å", "H1 and H3": "1 C at 1.08 Å", "H2": "1 N at 1.01 Å, facing 1 O at 2.36 Å (N–H···O 121°)", "H4": "1 N at 1.02 Å, facing 1 O at 1.87 Å (N–H···O 176°)"}, "shortest_distances_of_other_pairs_Å": {"Ag–C": 2.93}, "lowest_mixture_of_other_formulas": [{"formula": "C3H3O3N3", "space_group": "C2/c", "share_of_atoms": 0.353, "formation_energy_eV_per_atom": -0.711, "structure_is_from": "the Materials Project"}, {"formula": "NH4HCO3", "space_group": "Pccn", "share_of_atoms": 0.294, "formation_energy_eV_per_atom": -0.965, "structure_is_from": "the Materials Project"}, {"formula": "C", "share_of_atoms": 0.235}, {"formula": "N2", "space_group": "P4_2/mnm", "share_of_atoms": 0.059, "formation_energy_eV_per_atom": -0.047, "structure_is_from": "the Materials Project"}, {"formula": "Ag", "share_of_atoms": 0.059}], "energy_above_that_mixture_meV_per_atom": 225}, "measured": ["Measured at 153 K: a = 5.054 Å, b = 6.251 Å, c = 10.978 Å, α = 85.57°, β = 88.64° and γ = 84.51° (Massoud et al., Acta Crystallographica C, 2011; COD 2017939). The relaxed volume is 5.1% smaller. In the measured cell, the relaxed fractional coordinates put every atom within 0.25 Å of its measured place.", "Measured: volume 10.12 Å³/atom (153 K, diffraction)."], "structure": {"cell": {"a": 4.945, "b": 6.218, "c": 10.696, "alpha": 85.33, "beta": 87.12, "gamma": 85.49}, "sites": [["Ag", "2i", 0.1689, 0.1727, 0.0357], ["C", "2i", 0.1413, 0.7695, 0.7005], ["C", "2i", 0.2721, 0.676, 0.142], ["C", "2i", 0.3102, 0.8228, 0.7915], ["C", "2i", 0.394, 0.4501, 0.684], ["C", "2i", 0.4595, 0.2575, 0.6096], ["C", "2i", 0.4562, 0.5093, 0.2134], ["O", "2i", 0.0483, 0.6193, 0.112], ["O", "2i", 0.3173, 0.8478, 0.3834], ["O", "2i", 0.3733, 0.853, 0.1108], ["N", "2i", 0.1905, 0.5877, 0.644], ["N", "2i", 0.2664, 0.2147, 0.535], ["N", "2i", 0.4911, 0.3167, 0.1653], ["H", "2i", 0.0295, 0.1203, 0.3276], ["H", "2i", 0.0856, 0.3031, 0.5356], ["H", "2i", 0.293, 0.9817, 0.8273], ["H", "2i", 0.2924, 0.0837, 0.4824]], "relaxed_in": "r²SCAN+rVV10", "before_relaxation": {"source": "a measured one from the Crystallography Open Database", "space_group": "P-1", "cell": {"a": 5.054, "b": 6.251, "c": 10.978, "alpha": 85.57, "beta": 88.64, "gamma": 84.51}, "sites": [["Ag", "2i", 0.191, 0.1979, 0.0313], ["C", "2i", 0.1425, 0.766, 0.7029], ["C", "2i", 0.2693, 0.6865, 0.1451], ["C", "2i", 0.3039, 0.8129, 0.7942], ["C", "2i", 0.3928, 0.447, 0.6852], ["C", "2i", 0.4566, 0.2554, 0.6114], ["C", "2i", 0.4599, 0.5182, 0.2126], ["O", "2i", 0.0484, 0.63, 0.1191], ["O", "2i", 0.325, 0.8486, 0.3827], ["O", "2i", 0.3641, 0.8591, 0.1103], ["N", "2i", 0.1912, 0.5863, 0.6454], ["N", "2i", 0.2629, 0.213, 0.5393], ["N", "2i", 0.4983, 0.3292, 0.1624], ["H", "2i", 0.0069, 0.1362, 0.3197], ["H", "2i", 0.117, 0.298, 0.542], ["H", "2i", 0.2748, 0.9492, 0.8275], ["H", "2i", 0.31, 0.114, 0.492]]}}, "notes_on_the_results": {"notes": ["DFT reaches this structure both by itself and after a learned potential has taken the relaxation's first steps. No distortion of lower symmetry was looked for, except any that an order of spins or orbitals brings, so the crystal may be unstable against one.", "Its volume ends 5% smaller than in the measured structure from which it began. The calculation leaves out thermal and zero-point expansion.", "Through its 4 O and 1 N, Ag shares edges with 2 Ag. That count leaves out C.", "The strongest bonds, judged by their lengths, form chains, and the shortest contact between those is O–H at 1.87 Å. Between atoms other than H it is Ag–O at 2.69 Å.", "The relaxed crystal is itself among the listed phases, and the Materials Project or the COD lists a sample in its space group.", "No moments survive from a start with parallel spins.", "The band gap is indirect, from a point near k = (0.29, 0.08, 0.3) to a point near k = (0.02, −0.06, 0.39). The least direct gap lies at a point near k = (0.05, −0.03, 0.23). Here k is in the reciprocal axes of the conventional cell."]}, "run_times": {"relaxation_and_ground_state": ["The learned potential PET-MAD, first guess at the structure, which DFT may not use (34 atoms): 18 s on 4 vCPUs (Intel Xeon).", "r²SCAN+rVV10 single point, 2 runs (34 atoms, spin-polarised): 10 s (24 k-points) and 12 s (32 k-points) on 16 vCPUs (AMD EPYC).", "r²SCAN+rVV10 relaxation, 4 runs (34 atoms): from 16 s (24 k-points, 8 steps) to 26 s (24 k-points, 14 steps) on 16 vCPUs (AMD EPYC), summing to 78 s.", "r²SCAN+rVV10 single point with band energies, 3 runs (34 atoms, 32 k-points): from 11 s (bands at 45 k-points) to 20 s (bands at 140 k-points) on 16 vCPUs (AMD EPYC), summing to 42 s.", "Together these used 39 vCPU-minutes."]}}